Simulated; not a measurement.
{"formula": "ZrTiSe4", "space_group": "C2/m", "property": "band gap", "method": {"name": "HSE06, without phonons or spin–orbit coupling, but for the values that name the coupling", "program": "dft", "known_error": "In our tests on 27 semiconductors to which it gave under 1 eV, HSE06 missed the measured gap by 0.2 eV on average."}, "notes": ["The change that spin–orbit coupling makes to the gap is from HSE06 made self-consistent with it.", "In our tests on 16 gaps under 4 eV, HSE06 with the coupling was 0.2 eV narrower than measured on average, and it can be 1 eV narrower in an ionic crystal.", "Coordinates of k are in the reciprocal axes of the conventional cell."], "structure": {"cell": {"a": 13.792, "b": 3.675, "c": 6.37, "beta": 117.34}, "sites": [["Zr", "2a", 0, 0, 0], ["Ti", "2d", 0, 0.5, 0.5], ["Se", "4i", 0.1242, 0, 0.7784], ["Se", "4i", 0.3725, 0, 0.6942]], "relaxed_in": "r²SCAN+rVV10", "starting_structure": "a calculated one from the Alexandria database"}, "values": {"band_gap_eV": 0.44, "gap_type": "indirect, but nearly direct", "valence_top_at": "Γ", "conduction_bottom_at": "zone-boundary point k = (0.5, 0.5, −0.5)", "least_direct_gap_eV": 0.46, "least_direct_gap_at": "Γ", "band_gap_with_spin_orbit_eV": 0.27, "least_direct_gap_with_spin_orbit_eV": 0.29}, "ground_state": {"method": "r²SCAN+rVV10", "program": "dft", "energy_above_hull_meV_per_atom": 20, "band_gap_eV": 0.06, "magnetic_order": "none"}, "run_times": {"this_property": ["HSE06 single point with band energies, 4 runs (6 atoms): from 19 s (108 k-points, bands at 4 k-points) to 22 s (108 k-points, bands at 5 k-points) on 16 vCPUs (AMD EPYC), summing to 83 s.", "HSE06 single point, 2 runs (6 atoms): 16 s (135 k-points) and 18 s (108 k-points) on 16 vCPUs (AMD EPYC).", "r²SCAN+SOC single point with band energies (6 atoms, 192 k-points, with a search for the band edges over many further k-points): 16 s on 16 vCPUs (AMD EPYC).", "HSE06+SOC single point with band energies, 3 runs (6 atoms, 108 k-points): from 2.5 min to 2.8 min (both of those: bands at 5 k-points) on 16 vCPUs (AMD EPYC), summing to 8.1 min.", "r²SCAN single point, 2 runs (6 atoms): 6 s (60 k-points) and 17 s (648 k-points) on 4 vCPUs (AMD EPYC).", "r²SCAN single point with band energies (6 atoms, 288 k-points, bands at 414 k-points): 11 s on 16 vCPUs (AMD EPYC).", "r²SCAN single point with band energies (6 atoms, 288 k-points, bands at 22 k-points): 11 s on 4 vCPUs (AMD EPYC).", "Together these used 2.8 vCPU-hours."]}}